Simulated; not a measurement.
{"formula": "Ba5In4Te4Se7", "space_group": "Imm2", "property": "spontaneous polarisation and its reversal", "method": {"name": "r²SCAN+rVV10, by the Berry phase along a path from a relaxed non-polar structure, at 0 K", "program": "The DFT code, with our own scripts for that structure, the path, the branch and the barrier", "known_error": "In our tests on 22 ferroelectric phases, the polarisation at 0 K was typically 28% from the one measured at finite temperature and usually too high, by half or more in all five with barriers under 5 meV per atom. At worst it was 6.6 times the measured one in SrBi₂Ta₂O₉ and 3.5 times in Sn₂P₂S₆, or 1.9 and 2.3 times other published values, which we took up only after seeing those misses. No measurement tests the barrier or the field."}, "notes": ["The polarisation is the change from the reference, a non-polar structure halfway to the reversed crystal, on the one branch that the Berry phase follows over 7 points of a path from there to the crystal, which are interpolated and not relaxed. It is the charge that this route carries, and one that moves other atoms, or turns whole molecules, can give another size or the opposite sign.", "The reference was relaxed with its symmetry held, and is given with its own axes, origin and order of sites.", "The shifts of the crystal's sites run from the reference to the crystal, and are measured from the mean of the Se atoms.", "The reference is the top of the path. Another route could be easier.", "The ideal field comes from the path's steepest slope of the energy against the polarisation, with the whole crystal turning over at once. Real crystals switch at far lower fields, by moving the walls between domains, if they don't break down first.", "References were sought only in the crystal's primitive cell. An antipolar order that needs a larger cell wasn't tried, and could lie far lower, even below the crystal.", "The values leave out spin–orbit coupling.", "The remaining notes are on the crystal's structure and ground state.", "The gap in r²SCAN+rVV10 is typically 20 to 30% too narrow, by our tests."], "caution": "Some of these results are doubtful; see the notes after them.", "structure": {"cell": {"a": 4.471, "b": 39.996, "c": 7.602}, "sites": [["Ba", "2a", 0, 0, 0], ["Ba", "4d", 0, 0.1145, 0.1456], ["Ba", "4d", 0, 0.1877, 0.6453], ["In", "4d", 0, 0.3005, 0.6178], ["In", "4d", 0, 0.444, 0.0077], ["Te", "4d", 0, 0.0907, 0.6391], ["Te", "4d", 0, 0.2409, 0.0494], ["Se", "2b", 0, 0.5, 0.1811], ["Se", "4d", 0, 0.3405, 0.8785], ["Se", "4d", 0, 0.3476, 0.3851], ["Se", "4d", 0, 0.4468, 0.6667]], "relaxed_in": "r²SCAN+rVV10", "starting_structure": "a guess, made by putting other elements into another crystal's structure, and relaxing or resizing it with learned potentials"}, "values": {"spontaneous_polarisation_μC_per_cm2": 15.9, "switching_barrier_upper_bound_meV_per_atom": 128, "polar_well_depth_upper_bound_meV_per_atom": 128, "ideal_switching_field_upper_bound_MV_per_cm": 64.5, "its_components_along_the_axes_μC_per_cm2": {"c": -15.9}, "quanta_between_branches_μC_per_cm2": {"c": 17.9}, "shifts_along_the_polarisation_Å": {"Ba1": 1.13, "Ba2": 0.02, "Ba3": 0.03, "In1": 0.24, "In2": 1.07, "Te1": 0.07, "Te2": 0.76, "Se1": -0.25, "Se2": 0.23, "Se3": 0.03, "Se4": -0.14}, "reference_band_gap_eV": 0.41, "reference_energy_above_the_crystal_meV_per_atom": 128, "reference_structure": {"space_group": "Immm", "cell": {"a": 4.482, "b": 7.24, "c": 41.973}, "sites": [["Ba", "2a", 0, 0, 0], ["Ba", "4i", 0, 0, 0.1133], ["Ba", "4j", 0.5, 0, 0.3067], ["In", "4i", 0, 0, 0.4403], ["In", "4j", 0.5, 0, 0.1972], ["Te", "4i", 0, 0, 0.238], ["Te", "4j", 0.5, 0, 0.4027], ["Se", "2c", 0.5, 0.5, 0], ["Se", "4j", 0.5, 0, 0.0571], ["Se", "8l", 0, 0.2402, 0.3431]]}}, "ground_state": {"method": "r²SCAN+rVV10", "program": "dft", "energy_above_hull_meV_per_atom": 1, "magnetic_order": "none"}, "notes_on_the_results": {"notes": ["The path has a gap at every point that was calculated.", "The search went on to far references, which take a large shear, or a shift of over 1.2 Å for some atom or 0.56 Å as a root mean square, but any that DFT was given couldn't be relaxed, or changed too far as it relaxed."]}, "run_times": {"this_property": ["r²SCAN+rVV10 relaxation, 4 runs (20 atoms): from 12 s (15 k-points, 8 steps) to 70 s (15 k-points, 18 steps) on 16 vCPUs (AMD EPYC), summing to 2.6 min.", "r²SCAN+rVV10 single point, 2 runs (20 atoms): 17 s (80 k-points) and 52 s (140 k-points) on 16 vCPUs (AMD EPYC).", "r²SCAN+rVV10 single point with band energies, 2 runs (20 atoms, 49 k-points): 21 s (bands at 16 k-points) and 36 s (bands at 61 k-points) on 16 vCPUs (AMD EPYC).", "r²SCAN+rVV10 single point with Berry-phase polarisation, 7 runs (20 atoms, 6×6×6 k-mesh): 27 to 49 s each on 16 vCPUs (AMD EPYC), summing to 4.8 min.", "Together these used 2.5 vCPU-hours."]}}